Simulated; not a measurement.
{"formula": "Cs4Mn3SnCl12", "space_group": "Im-3m", "property": "effective masses", "method": {"name": "r²SCAN+U+rVV10 without spin–orbit coupling or phonons, as the bare bands' conductivity masses, averaged over each edge's carriers at 300 K", "program": "The DFT code and BoltzTraP2 26.3.1", "known_error": "We have no test on magnets, whose masses depend strongly on the functional and the U."}, "notes": ["The distance to the next band is the least at one k-point, among the states within 0.1 eV of the edge.", "Spin–orbit coupling on its heavy atoms can change the masses markedly.", "The moments are held in their order, which a real crystal may have lost at 300 K. Another order, even of nearly the same energy, can halve or double a heavy mass.", "The calculated cell is nearly 8 copies of a smaller one. That folds the bands, so the next band can be the same one, brought from another wavevector.", "These masses can depend strongly on the U, and with the same U two codes differed by a quarter in one of our tests. Real carriers in such a crystal may hop as small polarons, which are left out.", "The remaining notes are on the crystal's structure and ground state.", "In our tests on five chlorides and bromides, the gap in r²SCAN with a U was up to 1.5 eV too narrow.", "With spin–orbit coupling a gap in r²SCAN+U+rVV10 is usually too narrow, so it needn't be nearer the real one than the gap without.", "r²SCAN+U+rVV10 can choose the wrong magnetic order, or give one to a crystal that really has none."], "caution": "The crystal's structure or ground state is in some doubt; see the notes after the results.", "values": {"electron_mass_mₑ": 0.77, "electron_density_of_states_mass_mₑ": 2.4, "effective_density_of_conduction_states_at_300_K_per_cm3": 9.2e+19, "distance_to_the_next_conduction_band_of_its_spin_eV": 0.0, "hole_mass_mₑ": 2.2, "hole_density_of_states_mass_mₑ": 2.5, "effective_density_of_valence_states_at_300_K_per_cm3": 1e+20, "distance_to_the_next_valence_band_of_its_spin_eV": 0.72}, "structure": {"cell": {"a": 10.399}, "sites": [["Cs", "8c", 0.25, 0.25, 0.25], ["Mn", "6b", 0, 0.5, 0.5], ["Sn", "2a", 0, 0, 0], ["Cl", "12d", 0.25, 0, 0.5], ["Cl", "12e", 0.2638, 0, 0]], "relaxed_in": "r²SCAN+U+rVV10 (U = 1.7 eV on Mn)", "starting_structure": "a calculated one from the Alexandria database"}, "ground_state": {"method": "r²SCAN+U+rVV10", "program": "dft", "energy_above_hull_meV_per_atom": 15, "magnetic_order": "antiferromagnetic"}, "notes_on_the_results": {"notes": ["The remaining notes are on the crystal's structure and ground state.", "The ground state's band edges weren't searched for again with spin–orbit coupling, so its gap with that may be too wide."]}, "run_times": {"this_property": ["r²SCAN+U+rVV10 single point with band energies, 8 runs (40 atoms, 32 k-points, spin-polarised): from 22 s (bands at 8 k-points) to 8.9 min (bands at 160 k-points) on 16 vCPUs (Intel Xeon), summing to 36 min.", "BoltzTraP2, band interpolation and Boltzmann transport (40 atoms, 14 bands, 389 irreducible k-points): 7 s on 4 vCPUs (AMD EPYC).", "Together these used 9.6 vCPU-hours."]}}